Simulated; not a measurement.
{"formula": "CuTi(PO4)2", "space_group": "P2_1/m", "property": "relaxed structure and formation energy", "method": {"name": "r²SCAN", "program": "dft", "known_error": "On oxides and halides in our tests, it missed measured formation enthalpies by 0.07 eV per atom and volumes by 1% on average. Its competing phases and elements may have used any of our builds. Put on one zero, their energies agreed within 0.13 meV per atom in nine of ten, but about one magnetic run in fifty ended in another state."}, "notes": ["A learned potential took the relaxation's first steps, and DFT finished it. No distortion of lower symmetry was looked for, except any that an order of spins or orbitals brings, so the crystal may be unstable against one.", "The hull is built from a list of measured and predicted phases of these elements, in the same method. Most of those were relaxed by a learned potential and then loosely by DFT, which in a few left the potential's cell as it was.", "In our tests the cohesive energies of 22 transition metals missed by 0.4 eV per atom on average, and a compound carries its elements' errors in proportion.", "A label such as P1 counts that element's sites, in the structure's order.", "The formation energy is relative to fcc Cu, ω-Ti (lower in r²SCAN than its usual form), black P (measured enthalpies usually start from red P or else from white P, which lies higher) and O₂ molecules.", "The relaxed crystal is itself among the listed phases, one from the Materials Project.", "Its gap is called direct or indirect in the zone of the magnetic cell, which is twice as large as the crystal's primitive cell and folds its bands.", "r²SCAN can choose the wrong magnetic order, or give one to a crystal that really has none."], "caution": "Some of these results are doubtful; see the notes after them.", "values": {"formation_energy_eV_per_atom": -2.353, "energy_above_hull_meV_per_atom": 25, "cohesive_energy_eV_per_atom": 5.53, "band_gap_eV": 1.63, "gap_is_direct": false, "least_direct_gap_eV": 1.66, "density_g_per_cm3": 3.55, "volume_Å3_per_atom": 11.74, "magnetic_order": "antiferromagnetic", "kind_of_order_is_decided_in_this_method": true, "net_moment_μB_per_formula_unit": 0.0, "dimensions_of_bonding": 3, "is_polar": false, "nearest_neighbours_Å": {"P–O": 1.5, "Cu–O": 1.86, "Ti–O": 1.9}, "neighbours": {"Cu": "6 O (4 at 1.86 to 2.04 and 2 at 2.56 Å)", "Ti": "6 O (2 at 1.90, 2 at 1.97 and 2 at 2.05 Å)", "P1 and P2": "4 O at 1.50 to 1.56 Å", "O1 and O3": "1 P at 1.52 to 1.54 Å and 1 Ti at 1.90 Å (P–O–Ti 137 to 149°)", "O2 and O4": "1 P at 1.50 to 1.52 Å and 1 Cu at 1.86 to 1.89 Å (P–O–Cu 122 to 137°)", "O5": "1 P at 1.56 Å, 1 Cu at 2.04 Å and 1 Ti at 2.05 Å", "O6": "1 P at 1.55 Å, 1 Ti at 1.97 Å (P–O–Ti 130°) and 1 Cu at 2.56 Å"}, "shortest_distances_of_other_pairs_Å": {"Cu–Ti": 3.73}, "lowest_mixture_of_other_formulas": [{"formula": "TiP2O7", "space_group": "P2_1/c", "share_of_atoms": 0.417, "formation_energy_eV_per_atom": -2.691, "structure_is_by_analogy": true}, {"formula": "CuTi2O2(PO4)2", "space_group": "P2_1/c", "share_of_atoms": 0.312, "formation_energy_eV_per_atom": -2.578, "structure_is_from": "OQMD"}, {"formula": "Cu3(PO4)2", "space_group": "P-1", "share_of_atoms": 0.271, "formation_energy_eV_per_atom": -1.667, "structure_is_from": "the Materials Project"}], "energy_above_that_mixture_meV_per_atom": 25}, "structure": {"cell": {"a": 4.882, "b": 5.909, "c": 9.766, "beta": 91.17}, "sites": [["Cu", "2e", 0.0968, 0.25, 0.2125], ["Ti", "2e", 0.4546, 0.25, 0.7222], ["P", "2e", 0.5801, 0.25, 0.4013], ["P", "2e", 0.8915, 0.25, 0.9039], ["O", "2e", 0.191, 0.25, 0.8632], ["O", "2e", 0.271, 0.25, 0.3839], ["O", "2e", 0.6496, 0.25, 0.5563], ["O", "2e", 0.8624, 0.25, 0.0564], ["O", "4f", 0.2706, 0.5541, 0.1687], ["O", "4f", 0.2881, 0.5393, 0.6661]], "relaxed_in": "r²SCAN", "before_relaxation": {"source": "a calculated one from the Materials Project", "space_group": "P2_1/m", "cell": {"a": 4.924, "b": 5.985, "c": 9.857, "beta": 90.77}, "sites": [["Cu", "2e", 0.0812, 0.25, 0.2156], ["Ti", "2e", 0.4729, 0.25, 0.7234], ["P", "2e", 0.5667, 0.25, 0.3988], ["P", "2e", 0.9099, 0.25, 0.903], ["O", "2e", 0.2127, 0.25, 0.8679], ["O", "2e", 0.257, 0.25, 0.3876], ["O", "2e", 0.649, 0.25, 0.5521], ["O", "2e", 0.8623, 0.25, 0.0541], ["O", "4f", 0.2483, 0.5556, 0.1725], ["O", "4f", 0.3045, 0.5404, 0.6708]]}}, "notes_on_the_results": {"notes": ["Through its 6 O, Cu shares an edge with 1 P, and corners with 4 Ti and 4 P. Through its 6 O, Ti shares an edge with 1 P, and corners with 4 Cu and 4 P. Through its 4 O, P1 shares an edge with 1 Cu, and corners with 1 Cu and 3 Ti. Through its 4 O, P2 shares an edge with 1 Ti, and corners with 3 Cu and 1 Ti.", "Learned potentials relaxed some other structures of this formula and put them higher, and DFT didn't calculate them, so one may still be lower. The nearest is in space group R3, and is estimated to lie about 25 meV per atom higher.", "Without a U, the gap in r²SCAN of a compound with moments on an open d shell can be several times too narrow."]}, "run_times": {"relaxation_and_ground_state": ["The learned potential PET-MAD, first guess at the structure, which DFT may not use (24 atoms): 15 s on 4 vCPUs (Intel Xeon).", "r²SCAN single point, 7 runs (24 atoms): from 10 s (36 k-points, light settings) to 25 s (36 k-points, spin-polarised, light settings) on 4 vCPUs (AMD EPYC), summing to 2.2 min.", "r²SCAN single point, 11 runs (spin-polarised): from 8 s (24 atoms, 40 k-points, light settings) to 42 s (48 atoms, 64 k-points) on 16 vCPUs (AMD EPYC), summing to 3.4 min.", "r²SCAN relaxation (24 atoms, 36 k-points, spin-polarised, 7 steps): 16 s on 16 vCPUs (AMD EPYC).", "r²SCAN single point with band energies, 2 runs (48 atoms, 64 k-points, spin-polarised): 73 s (bands at 52 k-points) and 88 s (bands at 88 k-points) on 16 vCPUs (AMD EPYC).", "Together these used 1.8 vCPU-hours."]}}